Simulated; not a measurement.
{"formula": "C8H18Cu2I2N2", "space_group": "P2_1/c", "property": "spin–orbit splittings at the band edges", "method": {"name": "r²SCAN with spin–orbit coupling", "program": "dft", "known_error": "In our tests on 11 semiconductors with no atom heavier than tellurium, r²SCAN's split-off energies were typically 5% under the measured ones (in Carrier and Wei, arXiv:cond-mat/0403409), while its gaps are usually too narrow, and its spin splittings have had only one test against measurement (Sakano et al., arXiv:1205.3005)."}, "notes": ["The bands, and so the gap, were made self-consistent with spin–orbit coupling, with no atom moved.", "The crystal has an inversion, which with time reversal keeps every level twofold, so no band's spins are split.", "Coordinates of k are in the reciprocal axes of the conventional cell.", "The remaining notes are on the crystal's structure and ground state.", "r²SCAN binds monovalent Cu in halides too weakly against divalent Cu and the metal, by 0.3 to 0.5 eV for each Cu atom in our tests against measurement. So it makes the real CuCl, CuBr and CuI unstable, and halides with less Cu too stable.", "r²SCAN+rVV10 puts Cu's and Ag's filled d levels too high, so such a compound's gap is typically 0.6 to 1.1 eV too narrow, and can close."], "structure": {"cell": {"a": 7.095, "b": 12.359, "c": 7.721, "beta": 92.04}, "sites": [["N", "4e", 0.1424, 0.0486, 0.3915], ["H", "4e", 0.017, 0.6903, 0.0725], ["H", "4e", 0.0793, 0.1321, 0.6215], ["H", "4e", 0.2423, 0.5413, 0.1089], ["H", "4e", 0.2358, 0.2294, 0.8449], ["H", "4e", 0.2631, 0.6065, 0.9046], ["H", "4e", 0.2576, 0.195, 0.1509], ["H", "4e", 0.3848, 0.117, 0.5142], ["H", "4e", 0.4212, 0.047, 0.3176], ["H", "4e", 0.461, 0.2403, 0.2688], ["Cu", "4e", 0.0411, 0.0228, 0.1461], ["C", "4e", 0.0121, 0.1141, 0.4939], ["C", "4e", 0.1719, 0.5559, 0.982], ["C", "4e", 0.3185, 0.2087, 0.2813], ["C", "4e", 0.3278, 0.1035, 0.3816], ["I", "4e", 0.2516, 0.6119, 0.488]], "relaxed_in": "r²SCAN+rVV10", "starting_structure": "a measured one from the Crystallography Open Database"}, "values": {"r²SCAN_gap_without_the_coupling_eV": 2.96, "r²SCAN_gap_with_the_coupling_eV": 2.95, "valence_top_at": "near k = (0.33, 0, 0.33)", "conduction_bottom_at": "near k = (0.02, 0, 0.12)", "valence_spin_splitting_meV": 0, "valence_spin_splitting_coefficient_α_eV_Å": 0, "conduction_spin_splitting_meV": 0, "conduction_spin_splitting_coefficient_α_eV_Å": 0}, "ground_state": {"method": "r²SCAN+rVV10", "program": "dft", "energy_above_hull_meV_per_atom": 133, "magnetic_order": "none"}, "notes_on_the_results": {"notes": ["Without the coupling, neither edge is a threefold level that lies clear of the other bands, so no split-off energy is given."]}, "run_times": {"this_property": ["r²SCAN single point, 2 runs (64 atoms): 7 s (18 k-points) and 18 s (60 k-points) on 16 vCPUs (AMD EPYC).", "r²SCAN single point with band energies, 2 runs (64 atoms, 18 k-points): 21 s (bands at 35 k-points) and 26 s (bands at 69 k-points) on 16 vCPUs (AMD EPYC).", "r²SCAN+SOC single point with band energies (64 atoms, 18 k-points, with a search for the band edges over many further k-points): 39 s on 16 vCPUs (AMD EPYC).", "Together these used 30 vCPU-minutes."]}}